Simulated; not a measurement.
{"formula": "Ca6AuIn5", "space_group": "Cmmm", "property": "electric field gradients and quadrupole couplings", "method": {"name": "r²SCAN", "program": "dft", "known_error": "These runs use's own PAW data, which differ from the ground state's."}, "notes": ["The gradients are for atoms at rest. Vzz is the tensor's principal value of largest size. A coupling is the size of eQVzz/h, for the isotope's tabulated quadrupole moment Q (Stone, IAEA, INDC(NDS)-0833, 2021). A site's number counts its element's sites in the structure's order.", "Spin–orbit coupling is left out, which can move the gradients at and beside Au and In. In our tests it moved some heavy elements' by next to nothing, and Bi's in Bi₂Se₃ by over half."], "caution": "Some of these results are doubtful; see the notes after them.", "values": {"sites": {"Ca1": {"Vzz_1e21_V_per_m2": -0.52, "asymmetry": 0.11, "isotope": "43Ca", "quadrupole_coupling_size_MHz": 0.508, "highest_NQR_line_MHz": 0.109}, "Ca2": {"Vzz_1e21_V_per_m2": -0.44, "asymmetry": 0.58, "isotope": "43Ca", "quadrupole_coupling_size_MHz": 0.434, "highest_NQR_line_MHz": 0.09}, "Au": {"Vzz_1e21_V_per_m2": -5.56, "asymmetry": 0.46, "Vzz_axis": "along c", "isotope": "197Au", "quadrupole_coupling_size_MHz": 73.5, "highest_NQR_line_MHz": 38.0}, "In1": {"Vzz_1e21_V_per_m2": -3.84, "asymmetry": 0.33, "isotope": "115In", "quadrupole_coupling_size_MHz": 71.6, "highest_NQR_line_MHz": 11.8}, "In2": {"Vzz_1e21_V_per_m2": -1.91, "asymmetry": 0.16, "isotope": "115In", "quadrupole_coupling_size_MHz": 35.7, "highest_NQR_line_MHz": 5.93}, "In3": {"Vzz_1e21_V_per_m2": 1.29, "asymmetry": 0.45, "isotope": "115In", "quadrupole_coupling_size_MHz": 24.1, "highest_NQR_line_MHz": 3.96}}}, "structure": {"cell": {"a": 5.346, "b": 16.119, "c": 7.65}, "sites": [["Ca", "4k", 0, 0, 0.2374], ["Ca", "8n", 0, 0.3411, 0.2459], ["Au", "2b", 0.5, 0, 0], ["In", "2c", 0.5, 0, 0.5], ["In", "4i", 0, 0.1756, 0], ["In", "4j", 0, 0.1711, 0.5]], "relaxed_in": "r²SCAN", "starting_structure": "a calculated one from the Alexandria database"}, "ground_state": {"method": "r²SCAN", "program": "dft", "energy_above_hull_meV_per_atom": 24, "magnetic_order": "none"}, "notes_on_the_results": {"notes": ["At Au, a coarser mesh of k-points changes the gradient by 7%.", "By Löwdin's projections in the DFT code, Au's d orbitals hold 9.70 electrons, and dxy + dx²−y² − (dxz + dyz)/2 − dz² is 0.00, with z along the axis of Vzz. These counts move charge from anions to cations, so they compare only between sites with like neighbours, and to about 0.03 electron. A positive imbalance makes Vzz more positive, but uneven p orbitals, which aren't counted, often outweigh it.", "The gradient at Au is less sure than the known error says. Those of linear gold(I) were 11 to 38% too small, and those of square-planar gold(III) up to 1.9 mm/s off, most of all where the measured one is near zero.", "At Ca1, Ca2, In1, In2 and In3, a coarser mesh of k-points may change the gradient by up to a quarter, or by 0.04 × 10²¹ V/m² where it is small."]}, "run_times": {"this_property": ["r²SCAN single point with electric field gradients (12 atoms, 560 k-points): 2.0 min on 4 vCPUs (Intel Xeon).", "r²SCAN single point with electric field gradients on a coarser k-mesh as a check (12 atoms, 270 k-points): 70 s on 4 vCPUs (Intel Xeon).", "r²SCAN single point (12 atoms, 270 k-points): 13 s on 16 vCPUs (AMD EPYC).", "Together these used 16 vCPU-minutes."]}}